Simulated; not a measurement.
{"formula": "Na2Er2B2TeO10", "space_group": "P2_1/c", "property": "Bader charges", "method": {"name": "r²SCAN, with Bader's analysis of the density", "program": "our DFT code", "known_error": "In our tests on ten compounds of lanthanides with 4f in the core, our DFT code's charge on the lanthanide was 0.03 to 0.08 e higher than VASP's, and no other element's differed by more."}, "notes": ["Sites are numbered by element in the order of the structure's list, and are given only where an element's atoms differ by 0.05 e or more.", "A Bader charge is not an oxidation state: in a salt it's usually smaller, and in an alloy it also counts how the atoms share the space.", "Our own script averages the atoms' charges, and gives any maximum of the density on a bond between two like atoms of a non-metal or metalloid to those atoms.", "The values leave out spin–orbit coupling.", "The remaining notes are on the crystal's structure and ground state.", "Er is calculated as trivalent, with its 4f electrons held in the core, so their moment and levels are left out. Its PAW file is pslibrary's, regenerated with an added f projector that was set by agreement with VASP.", "The gap in r²SCAN is usually too narrow, but the 4f levels that are left out, above all Pr's and Tb's, can really lie inside a wide gap, and make the real one narrower still.", "The ground state's values with spin–orbit coupling are our DFT code's without it, plus the changes that VASP finds in r²SCAN, since our DFT code can't add it with our PAW files that hold 4f electrons in the core."], "structure": {"cell": {"a": 6.267, "b": 9.862, "c": 6.685, "beta": 103.7}, "sites": [["Na", "4e", 0.414, 0.1106, 0.8308], ["Er", "4e", 0.1263, 0.6667, 0.0225], ["B", "4e", 0.3372, 0.0998, 0.372], ["Te", "2a", 0, 0, 0], ["O", "4e", 0.006, 0.1508, 0.8219], ["O", "4e", 0.1609, 0.6167, 0.3628], ["O", "4e", 0.1975, 0.0609, 0.4905], ["O", "4e", 0.2915, 0.0615, 0.1622], ["O", "4e", 0.4794, 0.6726, 0.0542]], "relaxed_in": "r²SCAN", "starting_structure": "a measured one from the Crystallography Open Database"}, "values": {"mean_charges_e": {"Na": 0.89, "Er": 2.26, "B": 2.41, "Te": 3.43, "O": -1.46}, "charges_of_unlike_sites_e": {"O1": -1.33, "O2": -1.32, "O3": -1.58, "O4": -1.47, "O5": -1.58}, "mean_basin_volumes_Å3": {"Na": 8.7, "Er": 12.5, "B": 1.5, "Te": 8.4, "O": 14.7}}, "ground_state": {"method": "r²SCAN", "program": "our DFT code", "energy_above_hull_meV_per_atom": 0, "magnetic_order_without_4f_moments": "none"}, "run_times": {"this_property": ["Our DFT code, r²SCAN single point with Bader charges (34 atoms, 100 k-points): 31 s on 16 vCPUs (AMD EPYC)."]}}